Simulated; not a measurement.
{"formula": "LiY2CrO6", "space_group": "P2_1/c", "property": "effective masses", "method": {"name": "r²SCAN+U without spin–orbit coupling or phonons, as the bare bands' conductivity masses, averaged over each edge's carriers at 300 K", "program": "The DFT code and BoltzTraP2 26.3.1"}, "notes": ["A carrier's mass is the harmonic mean over directions.", "The distance to the next band is the least at one k-point, among the states within 0.1 eV of the edge.", "A density-of-states mass is that of one band with both spins which would hold as many carriers.", "The moments are held in their order, which a real crystal may have lost at 300 K. Another order, even of nearly the same energy, can halve or double a heavy mass.", "These masses can depend strongly on the U, and with the same U two codes differed by a quarter in one of our tests. Real carriers in such a crystal may hop as small polarons, which are left out.", "Coordinates of k are in the reciprocal axes of the conventional cell.", "The remaining notes are on the crystal's structure and ground state.", "r²SCAN+U can choose the wrong magnetic order, or give one to a crystal that really has none."], "caution": "Some of these results are doubtful; see the notes after them.", "values": {"electron_mass_mₑ": 3.9, "electron_masses_by_direction_mₑ": {"along b": 1.8, "along c": 6.2, "normal to the bc plane": 24}, "electron_density_of_states_mass_mₑ": 5.5, "effective_density_of_conduction_states_at_300_K_per_cm3": 3.3e+20, "conduction_bottom_at": "zone-boundary point k = (0.5, 0, 0)", "distance_to_the_next_conduction_band_of_its_spin_eV": 0.0, "distance_to_the_conduction_bottom_of_the_other_spin_eV": 0.97, "hole_mass_mₑ": 3.8, "hole_masses_by_direction_mₑ": {"at 11° from a": 3.0, "at 11° from the normal to the ab plane": 3.3, "along b": 6.2}, "hole_density_of_states_mass_mₑ": 4.6, "effective_density_of_valence_states_at_300_K_per_cm3": 2.4e+20, "valence_top_at": "near k = (0.5, 0.36, 0)", "distance_to_the_next_valence_band_of_its_spin_eV": 0.0, "distance_to_the_valence_top_of_the_other_spin_eV": 0.53}, "structure": {"cell": {"a": 5.185, "b": 5.562, "c": 8.951, "beta": 124.18}, "sites": [["Li", "2a", 0, 0, 0], ["Y", "4e", 0.2272, 0.0788, 0.7454], ["Cr", "2d", 0.5, 0, 0.5], ["O", "4e", 0.1511, 0.1787, 0.4494], ["O", "4e", 0.2807, 0.7182, 0.4456], ["O", "4e", 0.3616, 0.0339, 0.2571]], "relaxed_in": "r²SCAN+U (U = 1 eV on Cr)", "starting_structure": "a guess, made by putting other elements into a known structure and scaling its cell"}, "ground_state": {"method": "r²SCAN+U", "program": "dft", "energy_above_hull_meV_per_atom": 72, "magnetic_order": "ferromagnetic"}, "notes_on_the_results": {"notes": ["HSE06 puts the conduction bottom at Γ, so the electrons' masses may differ from these.", "HSE06 puts the valence top near k = (0.43, 0, −0.25), so the holes' masses may differ from these.", "The gap of these bands, 0.61 eV, is well under HSE06's, 2.07, but HSE06 can overstate the gaps of such compounds, so either may be the nearer.", "The remaining notes are on the crystal's structure and ground state.", "In our tests on oxides of tetravalent or pentavalent Cr, so narrow a gap in r²SCAN with a U was typically a quarter of HSE06's. So it may be several times too narrow, though the only one that we could set against measurement was too wide."], "on_the_method": {"known_error": "We have no test on magnets or on bands as narrow as its electrons' and holes', whose masses depend strongly on the functional and the U, and whose real carriers often hop as small polarons."}}, "run_times": {"this_property": ["r²SCAN+U single point with band energies, 6 runs (20 atoms, 240 k-points, spin-polarised): from 21 s (bands at 1 k-point) to 77 s (bands at 320 k-points) on 16 vCPUs (Intel Xeon), summing to 4.8 min.", "BoltzTraP2, band interpolation and Boltzmann transport (20 atoms, 6 bands, 580 irreducible k-points): 9 s on 4 vCPUs (Intel Xeon).", "Together these used 78 vCPU-minutes."]}}